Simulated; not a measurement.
{"formula": "Nd3FeGaSe7", "space_group": "P6_3", "property": "magnetic ground state among collinear orders", "method": {"name": "r²SCAN", "program": "our DFT code", "known_error": "On insulators without a U in our tests, it told rightly whether a magnet has a net moment or is an antiferromagnet in 124 of 135, missed measured ordered moments by 0.4 μB on average, and gave an order to 9 of 22 that really have none. Its competing phases and elements may have used any of our builds. Put on one zero, their energies agreed within 0.13 meV per atom in nine of ten, but about one magnetic run in fifty ended in another state."}, "notes": ["The moments are spins alone, and a site's is that within a sphere whose radius is about 0.4 of its atom's shortest bond.", "Nd is calculated as trivalent, with its 4f electrons held in the core, so their moment and levels are left out. Its PAW file is pslibrary's, regenerated with an added f projector that was set by agreement with VASP."], "caution": "Some of these results are doubtful; see the notes after them.", "structure": {"cell": {"a": 10.313, "c": 6.507}, "sites": [["Nd", "6c", 0.158, 0.3762, 0], ["Fe", "2a", 0, 0, 0.319], ["Ga", "2b", "1/3", "2/3", 0.4186], ["Se", "2b", "1/3", "2/3", 0.7847], ["Se", "6c", 0.088, 0.5654, 0.2718], ["Se", "6c", 0.1019, 0.2365, 0.5787]], "relaxed_in": "r²SCAN", "starting_structure": "a measured one from the Crystallography Open Database"}, "values": {"magnetic_order_without_4f_moments": "antiferromagnetic", "kind_of_order_is_decided_in_this_method": false, "net_moment_without_4f_moments_μB_per_formula_unit": 0.0, "site_moments_without_4f_moments_μB": {"Fe": [3.39, -3.39]}, "list_of_orders_from_another_structure_or_filling": [{"order": "spins opposed in all of the Fe–Fe pairs at 3.30 Å and 2/3 at 10.26 Å", "energy_meV_per_magnetic_atom": -146}, {"order": "spins opposed in half of the Fe–Fe pairs at 3.30 Å and 2/3 at 10.26 Å", "energy_meV_per_magnetic_atom": -128}, {"order": "spins opposed in none of the Fe–Fe pairs at 3.30 Å and 2/3 at 10.26 Å", "energy_meV_per_magnetic_atom": -108}, {"order": "parallel spins", "energy_meV_per_magnetic_atom": 0}, {"order": "the ground state's order (spins opposed in all of the Fe–Fe pairs at 3.30 Å and none at 10.26 Å)", "energy_meV_per_magnetic_atom": 24}]}, "ground_state": {"method": "r²SCAN", "program": "our DFT code", "energy_above_hull_meV_per_atom": 4}, "notes_on_the_results": {"notes": ["By their coarse meshes of k-points, the list's energies can be several meV off.", "The magnetic order is undecided, since the states that were compared may fill their orbitals differently. The values are for the one that ends lowest. Spins are opposed in all of the Fe–Fe pairs at 3.25 Å. The spins form alternating (001) layers, 3.3 Å apart.", "This is the lowest state found from 11 collinear starts. The list's distances and energies, per Fe, are from rougher runs with fewer k-points, on the structure to which parallel spins first relaxed. With the two compared states relaxed and with the full k-points, this state lies 46 meV per Fe below parallel spins. The order that is lowest in the list ends 0.1 meV per Fe above this one. The list leaves out further states, from +7.5 up. In the list, the states at 0 and +24 are metals.", "The starting structure's symmetry leaves electrons in a partly filled degenerate level, which this order's lower symmetry splits. Parallel spins weren't found with it split alike, so the difference between the two isn't a coupling of spins alone.", "A distortion to a lower symmetry strains the crystal by up to 0.5% and shifts atoms by up to 0.04 Å, which is averaged out in the structure that is given. Before that averaging, Fe has 6 Se at 2.62 to 2.72 Å.", "The list is from before parallel spins gained 125 meV per Fe, so its differences hold much of that gain, and aren't couplings of the spins.", "Without a U, the gap in r²SCAN of a compound with moments on an open d shell can be several times too narrow."]}}